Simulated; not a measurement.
{"formula": "TmTi2Ga4", "space_group": "I4/mmm", "property": "electric field gradients and quadrupole couplings", "method": {"name": "r²SCAN", "program": "our DFT code", "known_error": "In our tests on 74 crystals, none a known magnet or with a U, 83 quadrupole couplings lay typically 10% from the measured ones, but small ones can be far off, and in four salts with nearly degenerate d orbitals Fe's Mössbauer splittings were mostly 1.6 to 3 times too large."}, "notes": ["The gradients are for atoms at rest. Vzz is the tensor's principal value of largest size. A coupling is the size of eQVzz/h, for the isotope's tabulated quadrupole moment Q (Stone, IAEA, INDC(NDS)-0833, 2021).", "The gradients are those of the magnetic state, whose order, uneven filling of the orbitals or slight distortion can give a site a gradient or an asymmetry that the structure's symmetry forbids. Where it makes a site's atoms differ, the largest is given. An NQR line leaves out the hyperfine field of that order, which would split it.", "In our tests on five metals of lanthanides with 4f in the core, each relaxed in both codes, our DFT code's and VASP's gradients at atoms other than the lanthanide and Pt differed by up to a quarter, and small ones and their asymmetries by more.", "Any hyperfine field from the 4f moments of Tm is left out.", "The remaining notes are on the crystal's structure and ground state.", "Tm is calculated as trivalent, with its 4f electrons held in the core, so their moment and levels are left out. Its PAW file is pslibrary's, regenerated with an added f projector that was set by agreement with VASP.", "r²SCAN can give a metal moments that are too large, or that the real one lacks, and can choose the wrong order."], "caution": "Some of these results are doubtful; see the notes after them.", "structure": {"cell": {"a": 6.636, "c": 5.524}, "sites": [["Tm", "2a", 0, 0, 0], ["Ti", "4d", 0, 0.5, 0.25], ["Ga", "8h", 0.3047, 0.3047, 0]], "relaxed_in": "r²SCAN", "starting_structure": "a calculated one from the Materials Project"}, "values": {"sites": {"Tm": {"Vzz_1e21_V_per_m2": null}, "Ti": {"Vzz_1e21_V_per_m2": -2.53, "asymmetry": 0.0, "isotope": "49Ti", "quadrupole_coupling_size_MHz": 15.1, "highest_NQR_line_MHz": 3.24}, "Ga": {"Vzz_1e21_V_per_m2": -6.76, "asymmetry": 0.36, "Vzz_axis": "at right angles to c", "isotope": "69Ga", "quadrupole_coupling_size_MHz": 28.0, "highest_NQR_line_MHz": 14.3}}}, "ground_state": {"method": "r²SCAN", "program": "our DFT code", "energy_above_hull_meV_per_atom": 1, "magnetic_order_without_4f_moments": "antiferromagnetic"}, "notes_on_the_results": {"notes": ["In 10²¹ V/m², Vzz comes out as +17.1 (asymmetry 0.00) at Tm. That isn't given as a value, since the 4f electrons are frozen as a round shell, which leaves out their own gradient.", "By Löwdin's projections, Ga's p orbital along the axis of Vzz holds 0.89 electrons, and the two across it 0.76 each on average. These counts move charge from anions to cations, so they compare only between sites with like neighbours, and to about 0.03 electron. In our tests an imbalance of under 0.2 electron followed the gradient poorly.", "At Ti, a coarser mesh of k-points may change the gradient by up to a quarter, or by 0.04 × 10²¹ V/m² where it is small."]}, "run_times": {"this_property": ["Our DFT code, r²SCAN single point with electric field gradients, 2 runs (14 atoms, spin-polarised): 43 s (360 k-points) and 74 s (768 k-points) on 16 vCPUs (AMD EPYC).", "Our DFT code, r²SCAN single point (14 atoms, 360 k-points, spin-polarised): 50 s on 16 vCPUs (AMD EPYC).", "Together these used 45 vCPU-minutes."]}}